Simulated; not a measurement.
{"formula": "La2Mg4RhAg", "space_group": "Amm2", "property": "electric field gradients and quadrupole couplings", "method": {"name": "r²SCAN", "program": "dft", "known_error": "In our tests on 74 crystals, 83 quadrupole couplings of various elements lay typically 10% from the measured ones, and within 25% four times in five, though small ones can be far off."}, "notes": ["The gradients are for atoms at rest. Vzz is the tensor's principal value of largest size. A coupling is the size of eQVzz/h, for the isotope's tabulated quadrupole moment Q (Stone, IAEA, INDC(NDS)-0833, 2021). A site's number counts its element's sites in the structure's order."], "caution": "Some of these results are doubtful; see the notes after them.", "values": {"sites": {"La1": {"Vzz_1e21_V_per_m2": -5.47, "asymmetry": 0.5, "Vzz_axis": "along b", "isotope": "139La", "quadrupole_coupling_size_MHz": 27.2, "highest_NQR_line_MHz": 5.68}, "La2": {"Vzz_1e21_V_per_m2": -5.47, "asymmetry": 0.58, "Vzz_axis": "along b", "isotope": "139La", "quadrupole_coupling_size_MHz": 27.2, "highest_NQR_line_MHz": 5.63}, "Mg1": {"Vzz_1e21_V_per_m2": 0.93, "asymmetry": 0.13, "isotope": "25Mg", "quadrupole_coupling_size_MHz": 4.45, "highest_NQR_line_MHz": 1.33}, "Mg2": {"Vzz_1e21_V_per_m2": -0.91, "asymmetry": 0.07, "isotope": "25Mg", "quadrupole_coupling_size_MHz": 4.37, "highest_NQR_line_MHz": 1.31}, "Rh": {"Vzz_1e21_V_per_m2": 15.7, "asymmetry": 0.41}, "Ag": {"Vzz_1e21_V_per_m2": 11.7, "asymmetry": 0.27}}}, "structure": {"cell": {"a": 8.195, "b": 4.533, "c": 10.453}, "sites": [["La", "2a", 0, 0, 0], ["La", "2b", 0.5, 0, 0.108], ["Mg", "4c", 0.1879, 0, 0.7046], ["Mg", "4c", 0.2937, 0, 0.3929], ["Rh", "2a", 0, 0, 0.248], ["Ag", "2b", 0.5, 0, 0.8212]], "relaxed_in": "r²SCAN", "starting_structure": "a calculated one from the Open Quantum Materials Database"}, "ground_state": {"method": "r²SCAN", "program": "dft", "energy_above_hull_meV_per_atom": 0, "magnetic_order": "none"}, "notes_on_the_results": {"notes": ["At Mg1, Mg2, Rh and Ag, a coarser mesh of k-points may change the gradient by up to a quarter, or by 0.04 × 10²¹ V/m² where it is small."]}, "run_times": {"this_property": ["r²SCAN single point with electric field gradients, 2 runs (8 atoms): 20 s (1,024 k-points) and 25 s (2,000 k-points) on 16 vCPUs (AMD EPYC)."]}}